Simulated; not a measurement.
{"formula": "Na2ZnCl4", "space_group": "Pnma", "property": "large polarons", "method": {"name": "r²SCAN, by Fröhlich's model and Feynman's solution of it, from the band masses, the Born charges and the vibrations at Γ", "program": "our DFT code", "known_error": "In our tests on six simple semiconductors and halides, the electrons' coupling lay within 20% of the value that follows from measurements in five (listed by Devreese, arXiv:cond-mat/0004497) and was half of it in CuCl (whose measured phonon we took from memory), and holes, edges of d or f bands and compounds of Pb, Bi or Po weren't tested."}, "notes": ["Masses are in electron masses, at the polar phonons' energy from each band edge, and α is the Fröhlich coupling. The model leaves out short-range forces, which can trap a carrier whatever its α.", "The remaining notes are on the crystal's structure and ground state.", "The gap of a halide in r²SCAN is typically 25 to 35% too narrow, by our tests."], "caution": "The crystal's structure or ground state is in some doubt; see the notes after the results.", "values": {"electron_frohlich_coupling": 2.82, "electron_polaron_binding_meV": 89, "electron_polaron_mass_m_e": 0.84, "hole_frohlich_coupling": 6.7, "hole_polaron_binding_meV": null, "hole_polaron_mass_m_e": null, "mean_longitudinal_polar_phonon_meV": 30}, "structure": {"cell": {"a": 13.672, "b": 8.025, "c": 6.385}, "sites": [["Na", "4a", 0, 0, 0], ["Na", "4c", 0.23, 0.25, 0.4912], ["Zn", "4c", 0.4085, 0.25, 0.9116], ["Cl", "4c", 0.0623, 0.25, 0.7322], ["Cl", "4c", 0.4085, 0.25, 0.2626], ["Cl", "8d", 0.1656, 0.5255, 0.2595]], "relaxed_in": "r²SCAN", "starting_structure": "a calculated one from the Materials Project"}, "ground_state": {"method": "r²SCAN", "program": "our DFT code", "energy_above_hull_meV_per_atom": 0, "magnetic_order": "none"}, "notes_on_the_results": {"notes": ["ε∞ is 2.47 and ε₀ is 4.73, and 1/ε∞ − 1/ε₀, as a mean over directions, is 0.193. The longitudinal polar modes that screen most lie between 23 and 40 meV.", "Electrons, at Γ: the conductivity mass is 0.47, and α uses ⟨√m⟩² = 0.47. Summed over the polar modes, α is 2.82, and with a mean phonon of 30 meV the length √(ħ/2mω) is 16.5 Å. The polaron is bound by 88.6 meV, and its mass is 0.84.", "Holes, at Γ: the conductivity mass is 3.0, and α uses ⟨√m⟩² = 2.6, over 2 bands. Summed over the polar modes, α is 6.70, and with a mean phonon of 30 meV the length √(ħ/2mω) is 6.9 Å. The polaron is bound by 232 meV, and its mass is 40. With the band's anisotropy, the coupling adds to the polaron's mass, to first order, as α = 7.47 would in a round band. The bands' mixing, which is left out, would make the polaron heavier. By direction and band, the masses run from about 0.92 to 4.5 or more, so one mass stands for them only roughly. The polaron's binding and mass count as no value, since so strongly coupled a carrier may well trap itself and hop, which a large polaron's model doesn't describe.", "Each band within 0.12 eV of an edge is calculated out to 0.4 Å⁻¹ from it, and interpolated smoothly between the calculated directions. The conductivity mass is from the carriers' mean squared speed in those bands, by Boltzmann's weights. Their kT is set to two fifths of the phonons' energy, so that a parabolic band's current would be carried at that energy.", "For the coupling and the range of masses, a band is taken as a parabola in each direction, which understates α and the polaron's mass where it flattens further out. Where it doesn't reach the phonons' energy, the parabola is fitted where it comes nearest to that, and is rough. In the coupling, a split-off band counts by its Boltzmann factor at 300 K, or is left out if it's over 0.04 eV away and flat in some direction. A polaron's mass is the conductivity mass times the factor that Feynman's whole solution gives for the ellipsoid that best fits its band.", "The remaining notes are on the crystal's structure and ground state.", "Only estimates put some other structures of this formula higher, so one may still be lower. They rest partly on a stored DFT result in ABINIT's r²SCAN, shifted by a fit to the scale of our DFT code's r²SCAN, and partly on structures that a learned potential relaxed, and DFT didn't."]}, "run_times": {"this_property": ["Our DFT code, r²SCAN DFPT Γ-point phonons, permittivity and Born charges with their ground state (28 atoms, 18 k-points, further k-points of its own for the field's response): 78 s on 16 vCPUs (AMD EPYC).", "Our DFT code, r²SCAN single point with band energies (28 atoms, 18 k-points, bands at 56 k-points): 24 s on 16 vCPUs (AMD EPYC).", "Together these used 27 vCPU-minutes."]}}